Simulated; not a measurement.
{"formula": "BaZnH4", "space_group": "I4_1/amd", "property": "refractive index and optical absorption", "method": {"name": "r²SCAN by independent particles, moved to HSE06's gap, without excitons, local fields, phonons or spin–orbit coupling", "program": "dft", "known_error": "In our tests on 54 crystals with direct gaps over 1.2 eV, it missed the refractive index measured below the gap by 3% on average, while Abbe numbers were about a quarter too high, and absorption near the edge was often only half the measured."}, "notes": ["The onsets share the error of HSE06's gap. In our tests on 150 semiconductors to which it gave 1 to 4 eV, HSE06 missed the measured gap by 0.3 eV on average, and was up to about 1 eV too narrow in ionic ones.", "The remaining notes are on the crystal's structure and ground state.", "The gap in r²SCAN is typically 20 to 30% too narrow, by our tests."], "caution": "The crystal's structure or ground state is in some doubt; see the notes after the results.", "structure": {"origin_choice": 2, "cell": {"a": 5.032, "c": 13.236}, "sites": [["Ba", "4a", 0, 0.75, 0.125], ["Zn", "4b", 0, 0.25, 0.375], ["H", "16h", 0, 0.0212, 0.6919]], "relaxed_in": "r²SCAN", "starting_structure": "a calculated one, made by putting other elements into a structure from the Materials Project or the Crystallography Open Database and relaxing it with the learned potential PET-OMat"}, "values": {"refractive_index_at_long_wavelengths": 2.01, "electronic_permittivity": 4.05, "refractive_index_at_589_nm": 2.09, "refractive_index_at_589_nm_by_polarisation": {"across c": 2.1, "along c": 2.08}, "birefringence_at_long_wavelengths": 0.01, "birefringence_at_589_nm": 0.015, "abbe_number": 17, "onset_of_direct_absorption_at_1_per_μm_eV": 4.0, "onset_above_band_gap_eV": 1.07, "onset_of_direct_absorption_at_10_per_μm_eV": 4.4, "direct_absorption_at_589_nm_per_μm": 0, "efficiency_of_an_ideal_solar_cell_0.5_μm_thick_by_direct_absorption_percent": 0.3}, "ground_state": {"method": "r²SCAN", "program": "dft", "energy_above_hull_meV_per_atom": 38, "magnetic_order": "none"}, "notes_on_the_results": {"notes": ["Every transition is moved up by 0.57 eV, which makes the least direct gap 3.41 eV, as in HSE06. The band gap in HSE06 is 2.94 eV, and without phonons nothing is absorbed between the two.", "The transition across r²SCAN's least direct gap, at Γ, is forbidden or nearly so: its Kane energy 2|p|²/m is under 0.01 eV. The first transition at that point whose mean Kane energy is 1 eV or more lies 0.59 eV higher.", "Direct absorption that is under 1 per μm, but can still matter in a thick piece, begins at the least direct gap of 3.41 eV.", "Some polarisation reaches 1 per μm at 3.98 eV, and at 4.30 eV all of them do, a spread of 0.32 eV. By axis, it is first reached at 3.98 eV across c and 4.30 eV along c.", "Up to 10 eV, the mean ε₂, smoothed by 0.1 eV, has peaks of 5.5 at 5.1 eV and 7.0 at 6.3 eV.", "Sunlight (AM1.5G) offers 2.2 mA/cm² above the band gap of 2.94 eV, of which a film 500 nm thick on a mirror, with no reflection at its front, absorbs 0.1 by direct transitions. With only the radiative loss of a perfect absorber with that gap, a film's efficiency would be 0.3%. With so indirect a gap a real film also absorbs with a phonon's help, as silicon does, and could be far more efficient.", "The remaining notes are on the crystal's structure and ground state.", "The crystal lies 38 meV per atom above another structure of this formula, one from Alexandria in space group Pnma."]}, "run_times": {"this_property": ["HSE06 single point with band energies (12 atoms, 75 k-points, bands at 2 k-points): 13 s on 16 vCPUs (Intel Xeon).", "r²SCAN single point with independent-particle optics (12 atoms, 147 k-points, 73 bands, k·p interpolation between the k-points): 44 s on 4 vCPUs (Intel Xeon).", "r²SCAN single point with independent-particle optics (12 atoms, 147 k-points, 1 k-point for the optics, 30 empty bands): 10 s on 4 vCPUs (Intel Xeon).", "Together these used 7.1 vCPU-minutes."]}}